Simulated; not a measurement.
{"material": "amorphous SiO₂/largely crystalline HfO₂ with an oxide layer of 75% Ge and 25% Mg", "family": "dipole layers between amorphous silica and largely crystalline hafnia", "design": {"dopant": "Mg", "codopant": "Ge", "share": 75}, "added_cations_1e14_per_cm2": {"Ge": 5.44, "Mg": 1.81}, "method": "Learned potentials made this structure. NEP89 quenched the two films, and PET-MAD relaxed them, and then, with every mass set to 25 u, melted the middle of the stack at 5000 K, held it at 3200 K for 4.5 ps, cooled it to 1400 K in 9 ps and then to 100 K, and relaxed it. r²SCAN at 500 eV (PAW, Γ point, dipole correction) then relaxed it for up to 12 steps, towards 0.12 eV/Å. Atoms tagged 0 stayed where the potentials put them, and those tagged 2 moved as one body. The undoped stacks' and crystalline oxides' values were calculated beforehand in the DFT code, with the same PAW files. A threshold shift is the vacuum step of a blank, which is the same stack with a layer of HfO₂, less this stack's.", "check_against_measurements": "This method missed its check: for six elements, differences between mean shifts were 0.32 V off, where 0.25 was allowed and predicting no change gives 0.44. That supports a large change's direction, and not its size. The other quantities are unchecked. No measured shift was compared for Ge.", "limits": "There is no silicon channel, gate metal or fixed charge, and the layer was put at the interface by hand. The potentials have no explicit long-range electrostatics. PET-MAD's energies favour large dipoles more than r²SCAN's do, so it probably exaggerates differences between layers. The slab's free faces can set its gap. The melt's height is fixed by an assumed volume for each oxide, which the added thickness mostly repeats.", "note": "This is one small glass. Its step scatters from glass to glass by 0.6 to 1.2 V, depending on the layer, so only the mean of many is a prediction. A state's shares are as the DFT code divides it among the atoms, and another division would give other shares.", "zero_of_the_shifts": "The blank only adds HfO₂ to HfO₂, which should shift nothing, yet its vacuum step lies 0.26 ± 0.05 V from that of the stack with no layer, for an unknown cause. So the zero of these shifts is unsure by about that much, and those from the blank were mostly more negative than the measured ones. This layer's mean shift is negative from the blank and positive from the stack with no layer, so the calculation doesn't show which way it moves a threshold.", "threshold_shift_of_all_cells_V": {"mean": -0.193, "standard_error": 0.07, "cells": 127, "mean_from_the_stack_with_no_layer": 0.063}, "r2SCAN": {"vacuum_step_hafnia_less_silica_eV": -1.262, "slab_gap_eV": 3.529, "highest_filled_state_shares": {"O": 0.95, "Si": 0.0, "Hf": 0.03, "Ge": 0.01, "Mg": 0.01}, "lowest_empty_state_shares": {"O": 0.57, "Si": 0.0, "Hf": 0.1, "Ge": 0.32, "Mg": 0.02}, "threshold_shift_V": 0.208, "largest_force_left_eV_per_angstrom": 0.055, "dopants": {"Ge": {"effective_coordination_number": 4.17, "oxygen_bond_angstrom": 1.789, "share_of_its_oxygens_on_Si": 0.0, "share_of_its_oxygens_on_Hf": 0.76}, "Mg": {"effective_coordination_number": 3.76, "oxygen_bond_angstrom": 2.018, "share_of_its_oxygens_on_Si": 0.0, "share_of_its_oxygens_on_Hf": 0.75}}, "Si_O_Si_bridges": 48, "oxygens_on_one_Si": 1, "O_O_bonds": 0}, "structure_from_the_learned_potentials": {"cell_angstrom": [10.5, 10.5, 29.0], "elements": "O Si O O O Si Si Si Si O O Si O O Si O O Si O O O Si O O O O O Si Si Si O O O O O Si O Si O Si O O O Si Si O O O Si Si O O Si O Si O O O O O O Si O O Si O O O O O O Si Hf O O Hf O Hf O Hf O O Hf O Hf O O O O O Hf Hf Hf O O Hf O O O Hf O Hf O Hf O O O O Hf Hf Hf Hf O Hf O O O Hf O O O O O Hf O Hf O O O O Hf O O O O Hf O O O O O Hf O O O Ge Ge O O O O O O O O O Ge Mg Ge Ge O Mg Ge O O O", "tags": "0001011010000111101011011110001101000101110000011001111010000110010101112222112111222211111122212211222211112211122221122121221111122111212222111111111111111111111111", "positions_angstrom": [[9.705, 2.914, 5.32], [5.353, 4.503, 6.731], [2.316, 9.972, 5.845], [6.118, 3.722, 10.648], [0.91, 6.389, 7.66], [9.206, 6.346, 11.847], [5.158, 10.453, 11.733], [0.956, 6.766, 6.061], [1.613, 7.029, 11.67], [6.154, 0.969, 7.926], [7.594, 1.298, 5.758], [10.492, 2.656, 8.47], [0.578, 3.699, 7.375], [7.492, 8.636, 10.298], [4.923, 2.665, 10.915], [1.476, 7.196, 10.063], [2.071, 10.164, 10.472], [9.18, 1.547, 6.097], [5.164, 10.074, 10.162], [6.654, 5.392, 6.351], [1.042, 3.583, 11.674], [2.081, 9.919, 12.223], [1.204, 1.643, 8.848], [0.663, 0.228, 12.426], [8.073, 7.358, 12.529], [5.579, 1.527, 11.879], [6.239, 6.746, 16.169], [7.882, 5.614, 7.357], [3.874, 9.891, 6.381], [2.011, 6.292, 8.846], [0.141, 6.879, 12.343], [6.393, 6.27, 9.993], [5.508, 2.968, 6.214], [2.499, 5.711, 12.004], [10.183, 0.298, 5.747], [0.75, 9.684, 6.31], [4.953, 0.424, 5.679], [7.695, 7.197, 9.609], [9.308, 1.839, 7.695], [2.36, 4.35, 11.13], [10.011, 0.115, 10.092], [3.647, 3.443, 11.555], [0.666, 5.363, 5.238], [6.073, 1.426, 6.361], [3.725, 6.947, 6.544], [9.153, 5.271, 6.512], [5.13, 4.514, 8.352], [2.27, 4.809, 9.559], [9.947, 3.452, 11.362], [10.303, 4.247, 6.054], [4.221, 5.457, 6.086], [9.872, 3.429, 9.746], [0.978, 0.079, 9.332], [8.649, 10.0, 12.262], [6.313, 4.745, 9.434], [3.804, 10.355, 7.945], [9.358, 2.044, 11.901], [2.442, 7.147, 5.608], [4.506, 8.368, 6.306], [0.769, 9.697, 7.943], [0.193, 8.203, 5.844], [7.6, 8.831, 11.92], [6.154, 9.391, 12.457], [7.91, 7.113, 8.007], [4.909, 0.551, 8.895], [2.333, 8.311, 12.218], [7.689, 4.542, 8.578], [4.399, 1.947, 9.565], [3.37, 6.848, 8.14], [3.701, 10.498, 12.523], [9.044, 6.565, 10.254], [9.784, 0.486, 11.659], [0.902, 6.485, 23.323], [0.894, 2.483, 21.755], [0.902, 5.008, 21.939], [4.4, 1.231, 23.336], [7.817, 0.178, 18.432], [9.68, 9.867, 18.199], [2.652, 5.335, 23.756], [0.876, 2.172, 19.735], [2.203, 4.17, 16.212], [2.499, 10.381, 16.424], [6.15, 3.894, 22.229], [6.152, 0.083, 23.762], [0.899, 1.228, 23.335], [7.898, 10.262, 21.941], [9.79, 6.268, 19.87], [2.738, 6.392, 19.883], [2.593, 8.898, 20.079], [2.022, 9.806, 14.064], [9.872, 4.782, 18.47], [4.113, 2.434, 19.58], [7.901, 6.484, 23.326], [4.397, 7.732, 21.748], [0.9, 10.263, 21.934], [1.151, 8.982, 15.724], [2.649, 2.525, 23.71], [7.896, 2.484, 21.75], [2.439, 1.954, 14.764], [1.552, 2.213, 16.534], [6.153, 7.774, 23.703], [7.9, 1.233, 23.334], [4.401, 10.259, 21.947], [2.65, 3.893, 22.234], [0.82, 0.805, 18.095], [6.209, 3.632, 20.048], [2.619, 3.595, 20.126], [5.75, 6.268, 19.388], [6.15, 9.146, 22.231], [9.649, 9.149, 22.22], [3.658, 0.259, 14.818], [4.219, 7.568, 19.542], [9.684, 0.966, 19.892], [4.401, 6.479, 23.331], [2.644, 7.777, 23.701], [9.643, 2.529, 23.712], [7.896, 7.734, 21.741], [1.043, 7.357, 19.599], [3.571, 6.988, 17.371], [9.651, 5.339, 23.753], [4.4, 5.008, 21.94], [7.845, 5.554, 18.426], [9.651, 7.78, 23.691], [2.604, 10.271, 18.504], [4.397, 2.48, 21.75], [2.649, 9.145, 22.226], [9.931, 9.688, 16.183], [2.666, 1.024, 20.097], [5.424, 3.632, 17.589], [4.496, 9.383, 18.355], [8.033, 7.41, 19.623], [9.652, 0.085, 23.751], [6.151, 5.333, 23.754], [9.622, 3.545, 20.142], [0.688, 3.325, 18.118], [7.987, 1.94, 19.697], [2.646, 0.082, 23.754], [1.114, 8.752, 18.015], [7.9, 5.012, 21.938], [0.903, 7.734, 21.737], [6.147, 2.525, 23.705], [9.648, 3.896, 22.235], [3.28, 1.84, 17.844], [9.636, 8.789, 20.022], [8.52, 8.059, 17.83], [6.299, 4.752, 18.696], [4.637, 7.213, 15.82], [4.814, 2.227, 15.03], [4.402, 8.836, 15.191], [7.332, 2.843, 15.475], [9.143, 4.718, 12.049], [5.747, 0.658, 16.955], [1.282, 7.044, 15.552], [8.326, 2.974, 17.988], [0.972, 5.992, 17.953], [10.18, 2.251, 15.758], [5.916, 2.296, 16.359], [3.506, 3.751, 14.785], [8.843, 3.184, 16.25], [2.22, 5.923, 16.54], [5.887, 1.162, 19.684], [8.049, 6.582, 16.564], [6.065, 10.255, 18.602], [3.71, 5.834, 15.151], [9.232, 4.911, 16.392], [6.38, 8.847, 19.89]]}, "structure_after_r2SCAN": {"cell_angstrom": [10.5, 10.5, 29.0], "elements": "O Si O O O Si Si Si Si O O Si O O Si O O Si O O O Si O O O O O Si Si Si O O O O O Si O Si O Si O O O Si Si O O O Si Si O O Si O Si O O O O O O Si O O Si O O O O O O Si Hf O O Hf O Hf O Hf O O Hf O Hf O O O O O Hf Hf Hf O O Hf O O O Hf O Hf O Hf O O O O Hf Hf Hf Hf O Hf O O O Hf O O O O O Hf O Hf O O O O Hf O O O O Hf O O O O O Hf O O O Ge Ge O O O O O O O O O Ge Mg Ge Ge O Mg Ge O O O", "tags": "0001011010000111101011011110001101000101110000011001111010000110010101112222112111222211111122212211222211112211122221122121221111122111212222111111111111111111111111", "positions_angstrom": [[9.705, 2.914, 5.32], [5.353, 4.503, 6.731], [2.316, 9.972, 5.845], [6.13, 3.728, 10.642], [0.91, 6.389, 7.66], [9.241, 6.33, 11.843], [5.245, 10.448, 11.682], [0.956, 6.766, 6.061], [1.646, 7.044, 11.674], [6.154, 0.969, 7.926], [7.594, 1.298, 5.758], [10.492, 2.656, 8.47], [0.578, 3.699, 7.375], [7.567, 8.634, 10.3], [4.953, 2.661, 10.917], [1.493, 7.198, 10.067], [2.108, 10.164, 10.434], [9.18, 1.547, 6.097], [5.242, 10.058, 10.12], [6.654, 5.392, 6.351], [1.072, 3.583, 11.658], [2.148, 9.96, 12.194], [1.204, 1.643, 8.848], [0.725, 0.27, 12.382], [8.116, 7.345, 12.53], [5.665, 1.524, 11.846], [6.419, 6.966, 16.066], [7.882, 5.614, 7.357], [3.874, 9.891, 6.381], [2.011, 6.292, 8.846], [0.174, 6.868, 12.332], [6.411, 6.277, 9.997], [5.508, 2.968, 6.214], [2.535, 5.72, 12.0], [10.183, 0.298, 5.747], [0.75, 9.684, 6.31], [4.953, 0.424, 5.679], [7.725, 7.19, 9.611], [9.308, 1.839, 7.695], [2.388, 4.354, 11.128], [10.026, 0.104, 10.09], [3.684, 3.454, 11.56], [0.666, 5.363, 5.238], [6.073, 1.426, 6.361], [3.725, 6.947, 6.544], [9.153, 5.271, 6.512], [5.13, 4.514, 8.352], [2.281, 4.813, 9.558], [9.975, 3.446, 11.361], [10.303, 4.247, 6.054], [4.221, 5.457, 6.086], [9.883, 3.435, 9.744], [0.988, 0.078, 9.326], [8.725, 9.975, 12.284], [6.315, 4.754, 9.432], [3.804, 10.355, 7.945], [9.383, 2.039, 11.893], [2.442, 7.147, 5.608], [4.506, 8.368, 6.306], [0.769, 9.697, 7.943], [0.193, 8.203, 5.844], [7.669, 8.823, 11.92], [6.222, 9.395, 12.429], [7.91, 7.113, 8.007], [4.909, 0.551, 8.895], [2.347, 8.339, 12.22], [7.689, 4.542, 8.578], [4.394, 1.93, 9.587], [3.37, 6.848, 8.14], [3.778, 10.538, 12.413], [9.065, 6.533, 10.25], [9.824, 0.486, 11.657], [1.116, 6.704, 23.176], [1.107, 2.701, 21.608], [1.116, 5.227, 21.792], [4.614, 1.45, 23.188], [8.011, 0.414, 18.304], [9.867, 10.106, 18.08], [2.865, 5.553, 23.608], [1.081, 2.396, 19.588], [2.369, 4.382, 16.047], [2.678, 10.6, 16.289], [6.363, 4.113, 22.082], [6.366, 0.301, 23.614], [1.112, 1.446, 23.188], [8.112, 10.48, 21.794], [9.992, 6.484, 19.728], [2.94, 6.622, 19.775], [2.788, 9.12, 19.928], [2.165, 9.961, 13.988], [10.08, 5.005, 18.318], [4.313, 2.664, 19.426], [8.114, 6.702, 23.178], [4.61, 7.95, 21.6], [1.114, 10.482, 21.786], [1.302, 9.175, 15.656], [2.862, 2.743, 23.562], [8.109, 2.703, 21.602], [2.602, 2.158, 14.61], [1.724, 2.431, 16.385], [6.366, 7.992, 23.556], [8.113, 1.451, 23.186], [4.615, 10.478, 21.799], [2.864, 4.111, 22.086], [1.024, 1.026, 17.968], [6.443, 3.867, 19.897], [2.827, 3.82, 19.977], [5.932, 6.483, 19.229], [6.363, 9.364, 22.084], [9.863, 9.367, 22.072], [3.82, 0.462, 14.694], [4.417, 7.784, 19.391], [9.878, 1.195, 19.743], [4.614, 6.697, 23.183], [2.857, 7.995, 23.553], [9.856, 2.747, 23.564], [8.109, 7.952, 21.593], [1.244, 7.571, 19.461], [3.744, 7.232, 17.24], [9.865, 5.558, 23.606], [4.613, 5.226, 21.793], [8.047, 5.782, 18.29], [9.864, 7.998, 23.543], [2.808, 10.495, 18.363], [4.61, 2.699, 21.603], [2.862, 9.364, 22.078], [10.099, 9.934, 16.067], [2.881, 1.248, 19.951], [5.621, 3.855, 17.442], [4.698, 9.622, 18.217], [8.236, 7.622, 19.488], [9.865, 0.303, 23.604], [6.364, 5.551, 23.606], [9.83, 3.767, 19.991], [0.891, 3.546, 17.976], [8.184, 2.178, 19.554], [2.859, 0.301, 23.607], [1.302, 8.977, 17.878], [8.113, 5.23, 21.791], [1.116, 7.952, 21.589], [6.361, 2.744, 23.557], [9.862, 4.115, 22.087], [3.464, 2.068, 17.695], [9.844, 9.008, 19.888], [8.724, 8.289, 17.705], [6.5, 4.98, 18.534], [4.823, 7.44, 15.701], [4.981, 2.426, 14.885], [4.608, 9.065, 15.075], [7.501, 3.091, 15.322], [9.177, 4.707, 12.056], [5.959, 0.886, 16.813], [1.439, 7.24, 15.424], [8.537, 3.206, 17.837], [1.192, 6.206, 17.821], [10.351, 2.491, 15.617], [6.092, 2.518, 16.207], [3.673, 3.964, 14.624], [9.014, 3.426, 16.097], [2.412, 6.132, 16.392], [6.077, 1.396, 19.541], [8.244, 6.827, 16.432], [6.263, 10.49, 18.461], [3.898, 6.056, 15.034], [9.422, 5.147, 16.245], [6.587, 9.076, 19.749]]}, "run_times": ["melt and quench of 2 cells with the learned potential PET-MAD, 64 runs (166 atoms): 1,960 to 6,501 s each on 4 vCPUs (AMD EPYC, Intel Xeon).", "r²SCAN relaxation, 128 runs (166 atoms): 92 to 930 s each on 16 vCPUs (AMD EPYC, Intel Xeon).", "HSE06 single point, 4 runs (166 atoms): 463 to 975 s each on 16 vCPUs (AMD EPYC, Intel Xeon)."]}